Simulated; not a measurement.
{"formula": "Ag2HgSiTe2Se2", "space_group": "Fmm2", "property": "Pockels effect", "method": {"name": "r²SCAN perturbation theory for χ⁽²⁾, the Raman tensors and the Born charges, and r²SCAN+rVV10 finite displacements for the vibrations at Γ, in a clamped cell at 0 K and at low optical frequency", "program": "The DFT code, with our own scripts for combining those by Veithen, Gonze and Ghosez's formula", "known_error": "The error of these figures isn't known, since our tests against measurement counted no such run."}, "notes": ["The values leave out spin–orbit coupling.", "The remaining notes are on the crystal's structure and ground state.", "r²SCAN+rVV10 puts Cu's and Ag's filled d levels too high, so such a compound's gap is typically 0.6 to 1.1 eV too narrow, and can close."], "caution": "Some of these results are doubtful; see the notes after them.", "structure": {"cell": {"a": 8.542, "b": 8.739, "c": 12.099}, "sites": [["Ag", "8b", 0.25, 0.25, 0], ["Hg", "4a", 0, 0, 0.2464], ["Si", "4a", 0, 0, 0.7229], ["Te", "8c", 0, 0.2215, 0.8571], ["Se", "8d", 0.2218, 0, 0.617]], "relaxed_in": "r²SCAN+rVV10", "starting_structure": "a calculated one from the Open Quantum Materials Database"}, "values": {"largest_r_pm_per_V": null, "largest_n3r_pm_per_V": null, "largest_n3r_over_the_permittivity_along_the_field_pm_per_V": null}, "ground_state": {"method": "r²SCAN+rVV10", "program": "dft", "energy_above_hull_meV_per_atom": 77, "magnetic_order": "none"}, "notes_on_the_results": {"notes": ["This run failed a check, so its figures are only in these notes, as calculated, and aren't given as values. In r²SCAN+rVV10 the gap is only 0.14 eV, under our limit of 0.3 eV, below which a response of third order may be far off. In r²SCAN+rVV10 the least direct gap is only 0.23 eV, under our limit of 0.7 eV, below which a response of third order depends strongly on the gap, and may not be converged. In r²SCAN+rVV10 the least direct gap is only 0.23 eV, under our limit of 0.3 eV, below which the response to a field may not be converged.", "No r is given. A polar vibration, at 16i cm⁻¹, is too near zero to tell whether the crystal would distort, since for such a vibration a real frequency under 20 cm⁻¹ can't be told from an imaginary one. That vibration's kinetic energy is 56% Hg, 23% Ag and 15% Te.", "The electrons' response keeps r²SCAN's own gap, which is about 0.2 eV on its k-mesh, though a mesh can miss the band edges. Their part of r doesn't rest on the vibrations, and in its own best directions reaches 9.58 pm/V. Their refractive index at low frequency is 3.125 for light polarised along a, 3.542 along b and 3.057 along c."]}, "run_times": {"this_property": ["r²SCAN DFPT Raman tensors and χ⁽²⁾ with their ground state (8 atoms, 4×4×4 k-mesh, 7×7×7 k-mesh for the density and further k-points of its own for the field's response): 35 min on 16 vCPUs (Intel Xeon).", "r²SCAN+rVV10 finite-difference Γ-point phonons with their ground state, 2 runs (8 atoms): 72 s (180 k-points) and 6.9 min (768 k-points) on 16 vCPUs (AMD EPYC).", "r²SCAN DFPT permittivity and Born charges with their ground state (8 atoms, 180 k-points, further k-points of its own for the field's response): 3.1 min on 16 vCPUs (Intel Xeon).", "Together these used 12 vCPU-hours."]}}